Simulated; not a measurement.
{"formula": "Y(IO3)3", "space_group": "P2_1/c", "property": "elastic stiffness", "method": {"name": "r²SCAN, from the stresses under strains of about 1% with the atoms relaxed, at 0 K", "program": "dft", "known_error": "In our tests of r²SCAN on semiconductors and insulators without moments, the bulk modulus was typically 6% from the measured one (167 crystals), and the shear modulus 4%, mostly too high (57)."}, "notes": ["The constants are the independent ones, in Voigt's notation, with x along a and y in the plane of a and b.", "The first three moduli are a polycrystal's, as Hill's means of Reuss's and Voigt's bounds, and they give the sound speeds and the Debye temperature. The hydrostatic bulk modulus is a single crystal's, in the limit of zero pressure. The minimum conductivity is Cahill's estimate of what vibrations alone would carry in the same solid fully disordered, at high temperature, and isn't the crystal's.", "An elastically stable crystal can still have unstable vibrations.", "The values leave out spin–orbit coupling.", "The remaining notes are on the crystal's structure and ground state.", "The gap in r²SCAN is typically 20 to 30% too narrow, by our tests."], "structure": {"cell": {"a": 8.728, "b": 6.044, "c": 16.524, "beta": 114.66}, "sites": [["Y", "4e", 0.1469, 0.2137, 0.1042], ["I", "4e", 0.0761, 0.1882, 0.357], ["I", "4e", 0.3552, 0.6487, 0.5208], ["I", "4e", 0.4181, 0.5975, 0.8013], ["O", "4e", 0.0572, 0.0541, 0.6869], ["O", "4e", 0.0913, 0.6053, 0.6693], ["O", "4e", 0.1205, 0.1288, 0.4716], ["O", "4e", 0.1271, 0.6285, 0.4875], ["O", "4e", 0.3438, 0.5858, 0.8888], ["O", "4e", 0.3425, 0.175, 0.2561], ["O", "4e", 0.3524, 0.0656, 0.9411], ["O", "4e", 0.3633, 0.0126, 0.6367], ["O", "4e", 0.392, 0.026, 0.1173]], "relaxed_in": "r²SCAN", "starting_structure": "a calculated one from the Materials Project"}, "values": {"bulk_modulus_GPa": 27.7, "shear_modulus_GPa": 24.4, "young_modulus_GPa": 56.7, "poisson_ratio": 0.16, "elastically_stable": true, "elastic_constants_GPa": {"C11": 101, "C12": 11.4, "C13": 12.6, "C22": 38.0, "C23": 12.0, "C33": 56.9, "C44": 22.8, "C55": 35.1, "C66": 18.5, "C15": 6.4, "C25": 1.1, "C35": 2.4, "C46": 0.0}, "density_g_per_cm3": 5.15, "hydrostatic_bulk_modulus_GPa": 25.7, "bulk_modulus_bounds_GPa": [25.7, 29.7], "shear_modulus_bounds_GPa": [23.0, 25.9], "universal_anisotropy_index": 0.8, "bulk_over_shear_modulus": 1.13, "young_moduli_along_x_y_z_GPa": [94.7, 34.7, 52.2], "linear_compressibilities_along_x_y_z_per_TPa": [6.26, 20.7, 11.9], "longitudinal_sound_speed_km_per_s": 3.42, "transverse_sound_speed_km_per_s": 2.18, "mean_sound_speed_km_per_s": 2.4, "debye_temperature_K": 288, "minimum_lattice_thermal_conductivity_W_per_m_K": 0.7}, "measured": ["Measured on Y(IO3)3 (phase not stated): density 5.26 g/cm³ (calculated X-ray density)."], "ground_state": {"method": "r²SCAN", "program": "dft", "energy_above_hull_meV_per_atom": 0, "magnetic_order": "none"}, "run_times": {"this_property": ["r²SCAN relaxation in a fixed cell for the elastic constants, 9 runs (52 atoms, 24 k-points): from 59 s (7 steps) to 3.0 min (8 steps) on 16 vCPUs (Intel Xeon), summing to 14 min."]}}